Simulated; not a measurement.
{"formula": "C11H17N3O4S", "space_group": "P-1", "property": "Bader charges", "method": {"name": "r²SCAN+rVV10, with Bader's analysis of the density", "program": "our DFT code", "known_error": "In our tests on over 100 crystals, our DFT code's and VASP's mean charges of an element differed by 0.01 e in the median, and by about 0.3 e at most, in perchlorates, where our DFT code's match a calculation with all the electrons."}, "notes": ["Sites are numbered by element in the order of the structure's list, and are given only where an element's atoms differ by 0.05 e or more.", "A Bader charge is not an oxidation state: in a salt it's usually smaller, and in an alloy it also counts how the atoms share the space.", "Our own script averages the atoms' charges, and gives any maximum of the density on a bond between two like atoms of a non-metal or metalloid to those atoms.", "The remaining notes are on the crystal's structure and ground state.", "In a crystal of molecules, the gap in r²SCAN+rVV10 was typically 35 to 45% narrower than by G₀W₀ in our tests."], "values": {"mean_charges_e": {"C": 0.41, "H": 0.2, "O": -1.18, "N": -1.0, "S": -0.15}, "charges_of_unlike_sites_e": {"C1": 0.65, "C2": 0.9, "C3": 0.01, "C4": -0.02, "C5": 0.45, "C6": -0.01, "C7": 0.54, "C8": 0.54, "C9": 0.57, "C10": 0.43, "C11": 0.43, "H1": 0.09, "H2": 0.05, "H3": 0.47, "H4": 0.08, "H5": 0.53, "H6": 0.49, "H7": 0.07, "H8": 0.04, "H9": 0.59, "H10": 0.04, "H11": 0.05, "H12": 0.06, "H13": 0.04, "H14": 0.62, "H15": 0.04, "H16": 0.08, "H17": 0.06, "O1": -1.16, "O2": -1.23, "O3": -1.16, "O4": -1.16, "N1": -0.81, "N2": -0.89, "N3": -1.31}, "mean_basin_volumes_Å3": {"C": 9.0, "H": 5.2, "O": 15.0, "N": 14.5, "S": 31.1}}, "structure": {"cell": {"a": 7.193, "b": 9.528, "c": 10.816, "alpha": 73.64, "beta": 72.39, "gamma": 70.26}, "sites": [["C", "2i", 0.0352, 0.1132, 0.2546], ["C", "2i", 0.0553, 0.2312, 0.5616], ["C", "2i", 0.142, 0.1787, 0.1255], ["C", "2i", 0.1584, 0.3259, 0.1048], ["C", "2i", 0.2267, 0.6063, 0.0647], ["C", "2i", 0.2275, 0.0959, 0.0239], ["C", "2i", 0.2683, 0.389, 0.9843], ["C", "2i", 0.3327, 0.1603, 0.9026], ["C", "2i", 0.3564, 0.306, 0.8824], ["C", "2i", 0.3678, 0.4877, 0.681], ["C", "2i", 0.3906, 0.9453, 0.8127], ["H", "2i", 0.0574, 0.8113, 0.6766], ["H", "2i", 0.0614, 0.6338, 0.0961], ["H", "2i", 0.115, 0.5619, 0.3967], ["H", "2i", 0.0934, 0.3864, 0.1856], ["H", "2i", 0.1816, 0.0057, 0.5429], ["H", "2i", 0.2069, 0.716, 0.3002], ["H", "2i", 0.2099, 0.9831, 0.042], ["H", "2i", 0.2293, 0.952, 0.8387], ["H", "2i", 0.4842, 0.8082, 0.5019], ["H", "2i", 0.2731, 0.7108, 0.0269], ["H", "2i", 0.2829, 0.5802, 0.7339], ["H", "2i", 0.2959, 0.5387, 0.1474], ["H", "2i", 0.2663, 0.453, 0.645], ["H", "2i", 0.3993, 0.8556, 0.3778], ["H", "2i", 0.4655, 0.8633, 0.8883], ["H", "2i", 0.4635, 0.9116, 0.7175], ["H", "2i", 0.4834, 0.5241, 0.5983], ["O", "2i", 0.3007, 0.5274, 0.9576], ["O", "2i", 0.3563, 0.845, 0.4734], ["O", "2i", 0.4175, 0.0917, 0.797], ["O", "2i", 0.4743, 0.3598, 0.7654], ["N", "2i", 0.0481, 0.9701, 0.2848], ["N", "2i", 0.0715, 0.0807, 0.5987], ["N", "2i", 0.0938, 0.6766, 0.3673], ["S", "2i", 0.2243, 0.2951, 0.4273]], "relaxed_in": "r²SCAN+rVV10", "starting_structure": "a measured one from the Crystallography Open Database"}, "ground_state": {"method": "r²SCAN+rVV10", "program": "our DFT code", "energy_above_hull_meV_per_atom": 241, "magnetic_order": "none"}, "notes_on_the_results": {"notes": ["The remaining notes are on the crystal's structure and ground state.", "Its volume ends 6% smaller than in the measured structure from which it began. The calculation leaves out thermal and zero-point expansion."]}, "run_times": {"this_property": ["Our DFT code, r²SCAN+rVV10 single point with Bader charges (72 atoms, 72 k-points): 42 s on 16 vCPUs (AMD EPYC)."]}}